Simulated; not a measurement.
{"formula": "Na2CdGe2S6", "space_group": "Cc", "property": "the band gap in LAK, TASK, mTASK or HLE17, semilocal stand-ins for a hybrid", "method": {"name": "a meta-GGA made for gaps, starting from the crystal as relaxed in r²SCAN", "program": "VASP 6.6.1", "settings": {"functional": "TASK"}, "run_in": "TASK", "in_general": "Each meta-GGA is self-consistent on the ground state's structure and magnetic order, without spin–orbit coupling. Against measured gaps, our mean signed errors for s–p semiconductors and for insulators over 4.5 eV were: TASK +0.1 and −0.5 eV, mTASK +0.4 and +0.5, LAK −0.2 and −2.4, HLE17 −0.3 and −1.7, and r²SCAN −0.6 and −2.5. All were low for oxides with empty d shells, and TASK averaged −0.7 in oxides and fluorides. VASP gives the levels, and our own scripts find the band edges. Any check in GPAW calls Libxc through a wrapper of our own for LAK and HLE17, and makes some of its PAW files afresh."}, "structure": {"cell": {"a": 7.338, "b": 12.692, "c": 11.657, "beta": 98.74}, "sites": [["Na", "4a", 0, 0.0091, 0], ["Na", "4a", 0.109, 0.3001, 0.6366], ["Cd", "4a", 0.1693, 0.2503, 0.2895], ["Ge", "4a", 0.0419, 0.6385, 0.512], ["Ge", "4a", 0.3565, 0.0234, 0.7637], ["S", "4a", 0.0962, 0.0553, 0.2746], ["S", "4a", 0.1125, 0.4327, 0.8468], ["S", "4a", 0.304, 0.3417, 0.1265], ["S", "4a", 0.3497, 0.1864, 0.8159], ["S", "4a", 0.3707, 0.2804, 0.485], ["S", "4a", 0.3908, -0.0012, 0.575]], "relaxed_in": "r²SCAN", "starting_structure": "a measured one from the Crystallography Open Database"}, "values": {"band_gap_in_TASK_in_eV": 3.47, "excess_of_the_least_direct_gap_over_the_band_gap_in_TASK_in_eV": 0.01}, "notes_on_the_results": {"notes": ["Band gap in TASK, by VASP, on the structure that r²SCAN gave: 3.47 eV, indirect, from Γ to a point near k = (0.08, 0, −0.28). At their nearest, the two edges' k-points lie 0.16 Å⁻¹ apart. The least direct gap is 3.49 eV, at Γ. Here k is in the reciprocal axes of the conventional cell.", "Band gap in r²SCAN itself, by our DFT code in the ground state: 2.80 eV, direct, at Γ."]}, "run_times": {"this_calculation": ["VASP, TASK ground state and band-edge search (22 atoms, 18 k-points): 14 min on 16 vCPUs (Intel Xeon)."]}}